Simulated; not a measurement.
{"formula": "Rb3Pa3US8", "space_group": "R-3m", "property": "magnetic ground state among collinear orders", "method": {"name": "r²SCAN+rVV10", "program": "dft", "known_error": "On compounds of Ce, Yb and the actinides in our tests, it told rightly whether a magnet has a net moment or is an antiferromagnet in 29 of 41, and gave moments to 30 of 43 that have no magnetic order. Its competing phases and elements may have used any of our builds. Put on one zero, their energies agreed within 0.13 meV per atom in nine of ten, but about one magnetic run in fifty ended in another state."}, "notes": ["The moments are spins alone, and a site's is that within a sphere whose radius is about 0.4 of its atom's shortest bond.", "The values with spin–orbit coupling rest on a further run, with no atom moved and the spins started along c. All the others leave it out. A small change in an actinide's spin doesn't show that the coupling matters little.", "The polarisation is averaged over about 0.1 eV.", "Few compounds of Pa have been made, so a missing competing phase is likelier than usual.", "A partly filled 5f shell has several states in r²SCAN, and a calculation can end in one that is up to 0.1 eV per atom above the lowest, with another gap and another ranking of the magnetic orders.", "The moments on protactinium and uranium are the spins alone, without the orbital moment, which opposes the spin and is usually as large or larger. The real moments on protactinium and uranium, and their order, may be quite different, or they may vanish.", "r²SCAN+rVV10 can give a metal moments that are too large, or that the real one lacks, and can choose the wrong order."], "caution": "Some of these results are doubtful; see the notes after them.", "structure": {"cell": {"a": 8.043, "c": 23.419}, "sites": [["Rb", "9d", 0.5, 0, 0.5], ["Pa", "9e", 0.5, 0, 0], ["U", "3a", 0, 0, 0], ["S", "6c", 0, 0, 0.2674], ["S", "18h", 0.1653, 0.8347, 0.6013]], "relaxed_in": "r²SCAN+rVV10", "starting_structure": "a calculated one from the Alexandria database"}, "values": {"magnetic_order": "ferromagnetic", "kind_of_order_is_decided_in_this_method": false, "net_moment_μB_per_formula_unit": 8.0, "magnetisation_T": 0.21, "site_moments_μB": {"Pa": 1.15, "U": 2.45}, "spin_polarisation_at_fermi_level_percent": 100, "whole_band_gap_of_the_insulating_spin_eV": 3.04, "with_spin_orbit": {"sizes_of_spin_moments_μB": {"Pa": 1.03, "U": 2.32}, "net_spin_moment_μB_per_formula_unit": 7.67}, "without_it_on_the_same_k_points": {"sizes_of_spin_moments_μB": {"Pa": 1.15, "U": 2.45}, "net_spin_moment_μB_per_formula_unit": 8.0}, "list_of_orders": [{"order": "parallel spins", "energy_meV_per_magnetic_atom": 0}, {"order": "spins opposed in none of the Pa–Pa pairs at 4.02 Å, none of the Pa–U pairs at 4.02 Å and all of the Pa–Pa pairs at 8.14 Å", "energy_meV_per_magnetic_atom": 0.6}, {"order": "spins opposed in none of the Pa–Pa pairs at 4.02 Å, all of the Pa–U pairs at 4.02 Å and all of the Pa–Pa pairs at 8.14 Å", "energy_meV_per_magnetic_atom": 52}, {"order": "Pa opposed to U (spins opposed in none of the Pa–Pa pairs at 4.02 Å, all of the Pa–U pairs at 4.02 Å and none of the Pa–Pa pairs at 8.14 Å)", "energy_meV_per_magnetic_atom": 55}]}, "ground_state": {"method": "r²SCAN+rVV10", "program": "dft", "energy_above_hull_meV_per_atom": 58}, "notes_on_the_results": {"notes": ["By their coarse meshes of k-points, the list's energies can be several meV off.", "The magnetic order is undecided, since the lowest states are too close to rank with confidence. One of them has opposed spins and no net moment, and the values are for another.", "This is the lowest state found from 11 collinear starts. The list's distances and energies, per Pa or U atom, are from rougher runs with fewer k-points, on the structure relaxed from parallel spins. With the full k-points, and relaxed only where that promised a gain, the best other state lies 0.3 meV per Pa or U atom higher. The list leaves out further states, from +69 up.", "It is a half-metal, with its gap in the minority spin. r²SCAN puts the filled 5f levels of protactinium and uranium too high and the empty ones too low, which can close a gap, and then makes its magnetic order and spin polarisation unreliable.", "Spin–orbit coupling takes the ground state's density of states at the Fermi level from 0.49 to 0.59 per eV per atom."]}}